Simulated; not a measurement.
{"property": "capture of carriers at a defect's level", "host": "silicon", "formula": "Si", "space_group": "Fd-3m", "defect": "In on a site of Si next to a vacancy of Si", "symbol": "In_Si–v_Si", "level": "(+1/0)", "series": ["Capture at the levels of In_Si–v_Si in silicon", "Capture at the (+1/0) level of In_Si in silicon, alone and with a neighbouring defect", "Capture at the (+1/0) level of v_Si in silicon, alone and with a neighbouring defect"], "method": "Every value is calculated by DFT, and not measured, in our plane-wave PAW DFT code. Each is under its method's name: the screened hybrid HSE06; DD-r²SCAN, which is r²SCAN with a share of 1/ε∞ = 0.089 of unscreened exact exchange; the middle-range hybrid HISS; or plain r²SCAN, whose gap is too narrow. The cell has 216 sites, on r²SCAN's lattice, with a shifted 2×2×2 k-mesh and smooth cutoffs centred on 300 eV (HSE06 and HISS) and 360 eV (DD-r²SCAN and r²SCAN). Each charge's start came from a search of many sites, shapes and spins in r²SCAN and HSE06, on an earlier build. HSE06 relaxed those starts. To find two states that a downhill path joins, one charge's structure is then given the other charge and relaxed. Each method relaxed both states at those spins, and followed each along the line through the minima, with closed shells kept unpolarised. Lower electronic states were searched for at both minima's structures, and not at the other points. The points take a looser SCF tolerance than the default, which moved a test's energy by under 0.2 meV. Where the carrier leaves its orbital on the defect, the difference of the two curves is extended as a straight line. Levels have Kumagai and Oba's correction (Phys. Rev. B 89, 195205), and count from that method's own band edges. Cross-sections follow Alkauskas, Yan and Van de Walle (Phys. Rev. B 90, 075202), on each method's anharmonic curves. All take HSE06's electron–phonon coupling with the bands within 26 meV of the edge, uncorrected for the cell's charge, and a point charge's Sommerfeld factor at HSE06's harmonic mean mass. That analysis is by our own code. There is no spin–orbit coupling, dispersion term, vibrational entropy or narrowing of the gap by vibrations.", "lab_check": {"result": "This kind missed most of the marks that were set before it was compared with measurements. Only its levels passed. The figures are HSE06's, mostly for Si, Ge and GaN, and no gate oxide or silicon nitride was checked.", "levels": "Passed in HSE06 and DD-r²SCAN, and missed in the other two. 55 of 57 were found, and missed by 0.13 eV on average (10% of the gap), and by up to 0.67. DD-r²SCAN's missed by 0.13, HISS's by 0.18 and r²SCAN's by 0.28. Differences within a host missed by 0.14 eV, which is 90% of their mean size, though those over 0.2 eV had the right sign in 93% of pairs. The only three in oxides (Ga₂O₃ and ZnO) were all about 0.4 eV too shallow (34 to 71% of their depth). HSE06's gaps of GaN and AlN are 8% too narrow, and the other hybrids' 5 to 16% too wide. Oxides' gaps may be further off.", "relaxation_energies": "Missed. 20 were too large by 0.17 eV on average (53% of the measured mean), as an offset and not a factor, and the other hybrids' were larger still. In GaN about 0.07 eV of that comes from how the measured ones are defined. Changes within a host were good to 28%, and those over 0.1 eV had the right sign in 96% of pairs. Ten phonon energies were 37% too low, largely as they leave out the ions beyond the cell.", "light": "Missed. All 16 energies were too low, by 0.45 eV on average (17%; DD-r²SCAN's missed by 12% and HISS's by 11%) and by up to 1.3 in ZnO, though changes over 0.2 eV within a host all had the right sign. Ten widths in GaN were within 11% on average, but their order was unreliable.", "cross_sections": "Missed badly. 30 of 44 got a value. The 16 that release under three times their relaxation energy were off by a median factor of 10, and by up to 10⁵. The other 14 were off by a median factor of about 6,000, and by up to 10¹⁰ or more, nearly all too low, as were all 7 at attractive centres.", "barriers": "Missed. The cross-sections' own had a value for only 11, which missed by 0.02 eV on average, or as much as their size. Of the 16 classical barriers on the curves, 8 were under 0.1 eV, and the rest were 0.12 to 2.3 eV. So a high barrier or a small cross-section here doesn't show that the real capture is slow."}, "known_error": "A random sample, of 69 levels of 25 defects, was repeated in HSE06 in a cell about twice as large, at one k-point. In gaps over 2 eV the levels moved by 0.3% of the gap on average, the relaxation energies by 1.5% of their mean and the barriers by 5% of theirs. In narrower gaps those were 1.3%, 7% and 27%, the last mostly in a few cases. Cross-sections typically moved under twofold, but at worst by over 10⁵ (in Ge). By the later, fuller set of those repeats, about one in nine distances between the minima, and one in seven Huang–Rhys factors, moved by 10% or more. Searching 26 crossings in all coordinates changed their barriers by about 20% of their mean, and lowered 5 by over 0.1 eV. In a small cell, VASP's HSE06 repeated 172 sums of the two relaxation energies to 0.3% of their mean in the wider gaps, and to 0.5% in the narrower. In one more it ended in another electronic state, and was 55% higher. A barrier that rests on an extended curve is rough. Searching 61 defects again, with three times the random moves, found a lower state at 7 of their 183 stable charges (4%).", "definitions": "Q is the mass-weighted distance along the straight line from the higher charge's minimum (x = 0) to the lower's (x = 1). A charge's relaxation energy is its energy at the other's structure above its own minimum. Its phonon energy is from the cell's curvature along Q about that minimum, and its Huang–Rhys factor counts the phonons in its relaxation. A barrier on the curves is the least classical energy at which the two states meet, with the carrier at its band's edge. Tunnelling or a crossing off the line can make a real activation energy far lower, and a repulsive centre's field adds to it. Marcus's is (released − λ)²/4λ, for the mean relaxation energy λ, where the two are within twofold. A capture is inverted if it releases more than the final charge's relaxation energy. Light's energies are vertical ones, between the level and that band's edge. They're given where they lie in the gap and both charges keep the carrier on the defect, and don't show that it glows. A width is at half height, for a Gaussian. It takes one vibration along the line for all those in the cell, and so is narrower than they would give wherever soft and stiff ones both take part. A cross-section is for direct capture by many phonons alone, into one final structure, and is the coefficient over √(3kT/m), with the density-of-states mass. It leaves out capture through excited or hydrogen-like states, other vibrations, Auger capture and light, so a real one can be far larger. The carrier is taken to be in its band, though many oxides trap holes by themselves. A host's atom between the sites, with an empty site beside it, has sometimes just swung aside by about 1 Å, with its bonds whole. A small v is a vacancy.", "notes_with_values_in_HSE06_unless_they_name_another_method": ["Some of these results are doubtful; see the notes after them."], "band_gap_eV": {"HSE06": 1.14, "DD-r²SCAN": 1.15, "HISS": 1.42, "r²SCAN": 0.77}, "level_above_valence_band_eV": {"HSE06": 0.36, "DD-r²SCAN": 0.34, "HISS": 0.48, "r²SCAN": 0.18}, "distance_between_the_minima_u½Å": {"HSE06": 0.71, "DD-r²SCAN": 0.67, "HISS": 0.84, "r²SCAN": 0.45}, "longest_move_of_an_atom_Å": {"HSE06": 0.03, "DD-r²SCAN": 0.03, "HISS": 0.03, "r²SCAN": 0.02}, "states": [{"charge": 1, "net_spin_μB": 0, "structure_in_HSE06": "One In lies between the sites, with 6 Si at 2.88 Å. A 4-fold site of Si is empty, 1.17 Å from the In. A 4-fold site of Si is empty, 1.18 Å from the In. The two empty sites are 2.36 Å apart.", "relaxation_energy_eV": {"HSE06": 0.04, "DD-r²SCAN": 0.03, "HISS": 0.05, "r²SCAN": 0.02}, "phonon_energy_meV": {"HSE06": 25, "DD-r²SCAN": 25, "HISS": 24, "r²SCAN": 29}, "Huang_Rhys_factor": {"HSE06": 1.5, "DD-r²SCAN": 1.4, "HISS": 2.0, "r²SCAN": 0.71}}, {"charge": 0, "net_spin_μB": 1, "structure_in_HSE06": "One In lies between the sites, with 6 Si at 2.85 to 2.86 Å. A 4-fold site of Si is empty, 1.18 Å from the In. A 4-fold site of Si is empty, 1.18 Å from the In. The two empty sites are 2.36 Å apart.", "relaxation_energy_eV": {"HSE06": 0.03, "DD-r²SCAN": 0.03, "HISS": 0.05, "r²SCAN": 0.02}, "phonon_energy_meV": {"HSE06": 25, "DD-r²SCAN": 25, "HISS": 24, "r²SCAN": 29}, "Huang_Rhys_factor": {"HSE06": 1.4, "DD-r²SCAN": 1.3, "HISS": 1.9, "r²SCAN": 0.7}}], "electron_capture": {"reaction": "In_Si–v_Si(+1) + e⁻ → In_Si–v_Si(0)", "centre": "attractive", "energy_released_eV": {"HSE06": 0.78, "DD-r²SCAN": 0.8, "HISS": 0.93, "r²SCAN": 0.6}, "barrier_rests_on_an_extended_curve_in": "HSE06, DD-r²SCAN and HISS", "barrier_on_the_curves_eV": {"HSE06": "over 2.5", "DD-r²SCAN": "over 2.5", "HISS": "over 2.5", "r²SCAN": "over 2.5"}, "Marcus's_barrier_eV": {"HSE06": "over 2.5", "DD-r²SCAN": "over 2.5", "HISS": "over 2.5", "r²SCAN": "over 2.5"}, "emitted_light_eV": {"HSE06": 0.74, "DD-r²SCAN": 0.77, "HISS": 0.89, "r²SCAN": 0.58}, "its_width_at_0_K_eV": {"HSE06": 0.06, "DD-r²SCAN": 0.06, "HISS": 0.07, "r²SCAN": 0.06}, "absorbed_light_that_frees_the_carrier_eV": {"HSE06": 0.81, "DD-r²SCAN": 0.84, "HISS": 0.98, "r²SCAN": 0.62}, "doubts_on_the_cross_section": "In HSE06 the capture releases over three times its relaxation energy, where one vibration gives far too little, and other routes usually take over. An attractive centre often captures much faster through its hydrogen-like states.", "direct_multiphonon_cross_section_at_300_K_cm²": {"HSE06": "under 1e-24", "DD-r²SCAN": "under 1e-24", "HISS": "under 1e-24", "r²SCAN": "under 1e-24"}, "in_HSE06": {"coupling_eV_per_u½Å": 0.0082, "coupling_taken_at": "In_Si–v_Si(0)", "Sommerfeld_factor_at_300_K": 7.4}}, "hole_capture": {"reaction": "In_Si–v_Si(0) + h⁺ → In_Si–v_Si(+1)", "centre": "neutral", "energy_released_eV": {"HSE06": 0.36, "DD-r²SCAN": 0.34, "HISS": 0.48, "r²SCAN": 0.18}, "barrier_rests_on_an_extended_curve_in": "DD-r²SCAN", "barrier_on_the_curves_eV": {"HSE06": 0.77, "DD-r²SCAN": 0.79, "HISS": 1.1, "r²SCAN": 0.33}, "Marcus's_barrier_eV": {"HSE06": 0.73, "DD-r²SCAN": 0.72, "HISS": 1.03, "r²SCAN": 0.29}, "emitted_light_eV": {"HSE06": 0.32, "DD-r²SCAN": 0.31, "HISS": 0.44, "r²SCAN": 0.15}, "its_width_at_0_K_eV": {"HSE06": 0.07, "DD-r²SCAN": 0.07, "HISS": 0.08, "r²SCAN": 0.06}, "absorbed_light_that_frees_the_carrier_eV": {"HSE06": 0.4, "DD-r²SCAN": 0.38, "HISS": 0.53, "r²SCAN": 0.2}, "doubts_on_the_cross_section": "In HSE06 the capture releases over three times its relaxation energy, where one vibration gives far too little, and other routes usually take over.", "direct_multiphonon_cross_section_at_300_K_cm²": {"HSE06": 2.4e-20, "DD-r²SCAN": 3.2e-20, "HISS": 5.8e-23, "r²SCAN": 5e-17}, "its_range_among_the_hybrids_in_decades": 2.7, "in_HSE06": {"coupling_eV_per_u½Å": 0.015, "coupling_taken_at": "In_Si–v_Si(+1)", "Sommerfeld_factor_at_300_K": 1.0, "coefficient_at_300_K_cm³_per_s": 3.7e-13, "cross_section_cm²": {"150 K": 1.4e-21, "450 K": 2.1e-19}, "its_activation_energy_near_300_K_eV": 0.13}}, "agreement_between_methods": {"the_level_lies": {"in the gap's lower half": "HSE06, DD-r²SCAN, HISS and r²SCAN"}, "the_lower_barrier_on_the_curves_is": {"the hole's": "HSE06, DD-r²SCAN, HISS and r²SCAN"}, "the_electron's_capture_is": {"inverted": "HSE06, DD-r²SCAN, HISS and r²SCAN"}, "the_hole's_capture_is": {"inverted": "HSE06, DD-r²SCAN, HISS and r²SCAN"}, "range_of_λ_among_the_hybrids_as_percent_of_its_mean": 34}, "atoms_in_HSE06": {"orbital_that_takes_the_carrier": "By Löwdin's projections at x = 0.5 and one k-point, which can make like atoms differ, it has 15% on Si2 (mostly p), 15% on Si5 (mostly p), 14% on Si4 (mostly p) and 14% on Si3 (mostly p), and 13% on the half of the atoms that is furthest from the defect.", "bonds_and_near_distances_that_change_most_Å_from_+1_to_0": ["Si6–Si5 3.834 → 3.786", "Si2–Si1 3.833 → 3.787", "Si4–In1 2.884 → 2.850", "Si3–In1 2.878 → 2.854", "Si5–Si3 3.834 → 3.811", "Si1–In1 2.883 → 2.860", "Si2–In1 2.883 → 2.860", "Si5–In1 2.879 → 2.861", "Si6–In1 2.878 → 2.861"], "shortest_distances_between_a_vacancy's_neighbours_Å": ["Si–In 2.88 → 2.85 (3.85 in the perfect crystal)", "Si–In 2.88 → 2.86 (3.85 in the perfect crystal)", "Si–In 2.88 → 2.86 (3.85 in the perfect crystal)", "Si–Si 3.83 → 3.79 (3.85 in the perfect crystal)", "Si–Si 3.83 → 3.79 (3.85 in the perfect crystal)", "Si–Si 3.83 → 3.81 (3.85 in the perfect crystal)"], "columns": "atom | place at x = 0, in Å from the defect's middle | move to x = 1, in Å | moments at x = 0 and 1, in μB", "nearest_atoms": ["In1 | 0.00 0.00 0.00 | 0.00 0.00 0.00 | 0.00 0.03", "Si1 | -0.74 1.97 1.97 | 0.00 -0.03 0.00 | 0.00 0.06", "Si2 | 1.97 -0.74 1.97 | -0.03 0.00 0.00 | 0.00 0.06", "Si3 | -1.97 -1.97 0.74 | 0.02 0.02 -0.01 | 0.00 0.16", "Si4 | 1.97 1.97 -0.74 | -0.02 -0.02 0.01 | 0.00 0.16", "Si5 | -1.97 0.74 -1.97 | 0.03 -0.01 0.00 | 0.00 0.06", "Si6 | 0.74 -1.97 -1.97 | -0.01 0.03 0.00 | 0.00 0.06"]}, "curves_in_HSE06": {"columns": "x | Q in u½Å | the cell's energy in eV above its own minimum, of In_Si–v_Si(+1) | of In_Si–v_Si(0). Brackets mark a point that the curve leaves out, as one charge's electrons are changing their state there or before it, and a dash one that wasn't obtained.", "points": ["-8.44 | -5.97 | 2.593 | –", "-6.16 | -4.36 | 1.396 | –", "-4.01 | -2.84 | 0.597 | –", "-1.93 | -1.36 | 0.139 | (0.232)", "0.00 | 0.00 | 0.000 | 0.035", "0.50 | 0.35 | 0.009 | 0.009", "1.00 | 0.71 | 0.038 | 0.000", "2.98 | 2.11 | 0.336 | 0.148", "4.97 | 3.52 | 0.935 | 0.606", "7.00 | 4.95 | 1.852 | 1.404", "9.13 | 6.45 | (3.106) | 2.601"]}, "host_crystal": {"primitive_cell_Å": ["0.0000 2.7221 -2.7221", "-2.7221 -2.7221 0.0000", "0.0000 2.7221 2.7221"], "supercell_matrix": [[-3, -6, -3], [-3, 0, 3], [-3, 0, -3]], "nearest_image_Å": 16.3, "means_over_directions_in_HSE06": {"optical_permittivity": 11.22, "static_permittivity": 11.2}, "masses_of_one_band_and_valley_in_HSE06": {"electron": {"density_of_states": 0.32, "harmonic_mean": 0.26}, "hole": {"density_of_states": 0.57, "harmonic_mean": 0.22}}}, "notes_on_the_results": {"notes_with_values_in_HSE06_unless_they_name_another_method": ["In In_Si–v_Si(+1), In has left its site.", "In In_Si–v_Si(0), In has left its site."]}, "run_times": ["HSE06 relaxation and search for lower electronic states in our DFT code, 3 runs (215 atoms): 24 to 39 s each on one H200.", "HSE06 in our DFT code: both charges' relaxations, the points of both curves, and the searches for lower electronic states (215 atoms): 230 s on one H200.", "HSE06 relaxation of the perfect supercell, and band edges in the primitive cell, in our DFT code (216 atoms): 23 s on one H200.", "HSE06 electron–phonon couplings with the band edges in our DFT code (215 atoms): 211 s on one H200.", "DD-r²SCAN in our DFT code: both charges' relaxations, the points of both curves, and the searches for lower electronic states (215 atoms): 355 s on one H200.", "DD-r²SCAN relaxation of the perfect supercell, and band edges in the primitive cell, in our DFT code (216 atoms): 19 s on one H200.", "HISS in our DFT code: both charges' relaxations, the points of both curves, and the searches for lower electronic states (215 atoms): 320 s on one H200.", "HISS relaxation of the perfect supercell, and band edges in the primitive cell, in our DFT code (216 atoms): 29 s on one H100.", "r²SCAN in our DFT code: both charges' relaxations, the points of both curves, and the searches for lower electronic states (215 atoms): 1,826 s on 32 vCPUs (AMD EPYC).", "r²SCAN relaxation of the perfect supercell, and band edges in the primitive cell, in our DFT code (216 atoms): 34 s on 32 vCPUs (AMD EPYC)."]}